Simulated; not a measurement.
{"formula": "SrB2O4", "space_group": "Cccm", "property": "refractive index and optical absorption", "method": {"name": "r²SCAN by independent particles, moved to HSE06's gap, without excitons, local fields, phonons or spin–orbit coupling", "program": "dft", "known_error": "In our tests on 54 crystals with direct gaps over 1.2 eV, it missed the refractive index measured below the gap by 3% on average, while Abbe numbers were about a quarter too high, and absorption near the edge was often only half the measured."}, "notes": ["The onsets share the error of HSE06's gap. In our tests on 19 crystals other than halides to which it gave over 6 eV, HSE06 missed the measured gap, mostly an edge of absorption, by 0.65 eV on average, and was usually too narrow.", "The remaining notes are on the crystal's structure and ground state.", "The gap in r²SCAN is typically 20 to 30% too narrow, by our tests."], "values": {"refractive_index_at_long_wavelengths": 1.64, "electronic_permittivity": 2.69, "refractive_index_at_589_nm": 1.65, "refractive_index_at_589_nm_by_polarisation": {"along a": 1.66, "along b": 1.65, "along c": 1.65}, "birefringence_at_long_wavelengths": 0.019, "birefringence_at_589_nm": 0.018, "abbe_number": 91, "onset_of_direct_absorption_at_1_per_μm_eV": 7.01, "onset_above_band_gap_eV": 0.19, "onset_of_direct_absorption_at_10_per_μm_eV": 9.88, "direct_absorption_at_589_nm_per_μm": 0, "efficiency_of_an_ideal_solar_cell_0.5_μm_thick_by_direct_absorption_percent": 0.0}, "measured": ["Measured on SrB2O4 (Pbcn): refractive index 1.66 (powder, at 589 nm, greatest principal value, grain immersion).", "Measured on SrB2O4 (Pbcn): refractive index 1.65 (powder, at 589 nm, middle principal value, grain immersion)."], "structure": {"cell": {"a": 4.044, "b": 8.597, "c": 8.648}, "sites": [["Sr", "4a", 0, 0, 0.25], ["B", "8l", 0.0001, 0.2548, 0], ["O", "8k", 0.25, 0.25, 0.1256], ["O", "8l", 0.2453, 0.8763, 0]], "relaxed_in": "r²SCAN", "starting_structure": "a calculated one from the Alexandria database"}, "ground_state": {"method": "r²SCAN", "program": "dft", "energy_above_hull_meV_per_atom": 97, "magnetic_order": "none"}, "notes_on_the_results": {"notes": ["Every transition is moved up by 1.23 eV, which makes the least direct gap 6.82 eV, as in HSE06. That is also its band gap.", "The transition across r²SCAN's least direct gap, at Γ, is forbidden or nearly so: its Kane energy 2|p|²/m is under 0.01 eV. The first transition at that point whose mean Kane energy is 1 eV or more lies 0.19 eV higher.", "The polarisations' onsets lie close together: their spread, from where one reaches 1 per μm to where all do, is 0.06 eV.", "Up to 14 eV, the mean ε₂, smoothed by 0.1 eV, has peaks of 3.2 at 10.9 eV and 3.3 at 12.2 eV.", "The remaining notes are on the crystal's structure and ground state.", "The crystal lies 97 meV per atom above another structure of this formula, one built by analogy with a form of SrB₂S₄, in space group P2_1/c.", "Another structure of this formula, a measured one (COD 2004652) in space group Pbcn, lies 89 meV per atom below the crystal."]}, "run_times": {"this_property": ["HSE06 single point with band energies (14 atoms, 75 k-points, bands at 5 k-points): 7 s on 16 vCPUs (AMD EPYC).", "r²SCAN single point with independent-particle optics (14 atoms, 144 k-points, 89 bands, k·p interpolation between the k-points): 44 s on 4 vCPUs (Intel Xeon).", "r²SCAN single point with independent-particle optics (14 atoms, 144 k-points, 1 k-point for the optics, 36 empty bands): 13 s on 4 vCPUs (Intel Xeon).", "Together these used 5.7 vCPU-minutes."]}}